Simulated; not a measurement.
{"formula": "Mn2FePd5", "space_group": "I4/mmm", "property": "optical response and colour of a metal", "method": {"name": "r²SCAN", "program": "dft", "known_error": "In our tests on 21 metals, its reflectance near 633 nm missed the measured one by 4 percentage points in the median, but by 19 to 28 in copper, TiN and AuAl₂, and in an earlier test by 38 in VN."}, "notes": ["The spectrum is that of independent particles, without local fields or spin–orbit coupling. The free electrons' damping isn't calculated, but taken as 0.1 eV. The transitions between bands are smeared by 0.1 eV, and their lifetimes, which would smooth peaks and dips, are left out.", "A reflectance is a flat surface's at normal incidence, and the colour is that of its mirror reflection in daylight. They and ε are means over polarisations. The film is free-standing and has that mean ε, and the sunlight is AM1.5G. The sphere is far smaller than the wavelength, and a value for a range is a mean over photon energy.", "These are the figures of the magnetic order that is given, and can change much with that order. The plasma energy and colour can be far off if the moments are false.", "The lowest plasmon is taken as the first energy at which ε₁ rises through zero with an ε₂ under 2, or under 5 if that zero is sharp.", "The remaining notes are on the crystal's structure and ground state.", "r²SCAN puts the magnetic metals Cr, Fe and Co too low in energy beside many of their compounds, so one that has been made can seem unstable, most of all where that element is among its competing phases.", "r²SCAN can give a metal moments that are too large, or that the real one lacks, and can choose the wrong order."], "structure": {"cell": {"a": 5.643, "c": 7.335}, "sites": [["Mn", "4c", 0, 0.5, 0], ["Fe", "2a", 0, 0, 0], ["Pd", "2b", 0, 0, 0.5], ["Pd", "8f", 0.25, 0.25, 0.25]], "relaxed_in": "r²SCAN", "starting_structure": "a calculated one from the Alexandria database"}, "values": {"unscreened_plasma_energy_of_free_electrons_eV": 3.62, "least_unscreened_plasma_energy_over_polarisations_eV": 3.4, "polarisation_of_plasmon_and_onset": "along c", "lowest_plasmon_eV": null, "interband_onset_eV": null, "reflectance_percent": {"450 nm": 60, "550 nm": 61, "633 nm": 61, "650 nm": 60}, "permittivity_at_633_nm": {"ε1": -0.8, "ε2": 31}, "interband_ε2": {"0.5 eV": 91, "0.75 eV": 52, "1 eV": 38, "1.25 eV": 29, "1.5 eV": 29, "2 eV": 30, "3 eV": 17, "5 eV": 5.7}, "plasmonic_quality_−ε1/ε2_at_633_nm": 0.03, "colour_CIELAB": {"L*": 82, "a*": -1, "b*": 1, "C*": 1}, "sunlight_absorbed_by_an_opaque_piece_percent": 38, "daylight_through_a_10_nm_film_percent": 16, "width_of_hyperbolic_range_eV": 0.0, "absorption_of_a_small_sphere_in_water_um2_per_um3": {"400 to 700 nm": 12, "700 to 1350 nm": 4.5}, "mean_interband_ε2_from_800_to_2500_nm": 43}, "ground_state": {"method": "r²SCAN", "program": "dft", "energy_above_hull_meV_per_atom": 61, "magnetic_order": "ferrimagnetic"}, "notes_on_the_results": {"notes": ["The free electrons' plasma energy is 3.62 eV (3.4 across c and 4.0 along c). The plasmon is given for light polarised along c, where the crystal conducts best. That polarisation's ε₁ first rises through zero at 1.19 eV, but with an ε₂ of 28 that is too damped to count as a plasmon. That polarisation has no plasmon up to 24 eV.", "For light polarised along c, the ε₂ of the transitions between bands is already over 1 at 0.3 eV, the lowest energy that is looked at, so no onset is given.", "At 633 nm, by axis, ε is −2.2 + 31i across c and 2.0 + 30i along c. Depending on the polarisation, it reflects 62% across c and 59% along c, a contrast of 3 points.", "The absorption of a small sphere of it in water has no strong, clear peak between 0.5 and 5 eV, but rises to 94 μm² per μm³ by 5 eV. The sphere's plasmon needs ε₁ near −3.5 and a small ε₂.", "From 1.19 eV to 1.33 eV, ε₁ is negative for one polarisation and positive for another, and that is the widest of several such stretches. But to count as hyperbolic it has to be larger in size than ε₂ in both, and no such range is 0.05 eV wide. Within that stretch it comes nearest at 1.28 eV, where ε is −2.8 + 28i across c and 2.9 + 29i along c."]}, "run_times": {"this_property": ["r²SCAN single point with independent-particle optics (8 atoms, 9×9×9 k-mesh, 77 empty bands, k·p interpolation between the k-points, spin-polarised): 42 min on 4 vCPUs (AMD EPYC)."]}}